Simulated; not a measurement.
{"formula": "LaRh4Ir2", "space_group": "I4/mmm", "property": "relaxed structure and formation energy", "method": {"name": "r²SCAN", "program": "our DFT code", "known_error": "On alloys and other crystals with few anions or none in our tests, it missed measured formation enthalpies by 0.05 eV per atom and volumes by 1.5% on average. Its competing phases and elements may have used any of our builds. Put on one zero, their energies agreed within 0.13 meV per atom in nine of ten, but about one magnetic run in fifty ended in another state."}, "notes": ["A learned potential took the relaxation's first steps, and DFT finished it. No distortion of lower symmetry was looked for, except any that an order of spins or orbitals brings, so the crystal may be unstable against one.", "The values with spin–orbit coupling rest on a further run, with no atom moved. All the others leave it out. In our tests on six compounds, our DFT code and VASP differed by 0.01 eV per atom on average in the coupling's effect on the formation energy.", "The hull is built from a list of measured and predicted phases of these elements, in the same method. Most of those were relaxed by a learned potential and then loosely by DFT, which in a few left the potential's cell as it was.", "In our tests the cohesive energies of 22 transition metals missed by 0.4 eV per atom on average, and a compound carries its elements' errors in proportion.", "The states at the Fermi level are averaged over about 0.1 eV.", "The formation energy is relative to double hcp La, fcc Rh and fcc Ir.", "Our list of phases has no other structure of this formula, so none was compared."], "values": {"formation_energy_eV_per_atom": -0.277, "energy_above_hull_meV_per_atom": 70, "cohesive_energy_eV_per_atom": 5.98, "band_gap_eV": 0.0, "states_at_fermi_level_per_eV_per_atom": 1.26, "unenhanced_sommerfeld_coefficient_mJ_per_K2_per_mol_of_atoms": 2.96, "density_g_per_cm3": 13.56, "volume_Å3_per_atom": 16.35, "magnetic_order": "none", "formation_energy_with_spin_orbit_eV_per_atom": -0.289, "band_gap_with_spin_orbit_eV": 0.0, "states_at_fermi_level_with_spin_orbit_per_eV_per_atom": 1.26, "dimensions_of_bonding": 3, "is_polar": false, "nearest_neighbours_Å": {"Ir–Ir": 2.61, "Rh–Rh": 2.66, "La–Rh": 2.8}, "neighbours": {"La": "12 Rh (4 at 2.80 and 8 at 3.22 Å) and 8 Ir at 3.56 Å", "Rh": "4 Rh (2 at 2.66 and 2 at 2.77 Å), 4 Ir at 2.72 Å and 3 La (1 at 2.80 and 2 at 3.22 Å)", "Ir": "2 Ir at 2.61 Å, 8 Rh at 2.72 Å and 4 La at 3.56 Å"}, "lowest_mixture_of_other_formulas": [{"formula": "LaRhIr2", "space_group": "R-3m", "share_of_atoms": 0.571, "formation_energy_eV_per_atom": -0.607, "structure_is_by_analogy": true}, {"formula": "Rh", "share_of_atoms": 0.429}], "energy_above_that_mixture_meV_per_atom": 70}, "structure": {"cell": {"a": 6.618, "c": 5.228}, "sites": [["La", "2a", 0, 0, 0], ["Rh", "8h", 0.2991, 0.2991, 0], ["Ir", "4d", 0, 0.5, 0.25]], "relaxed_in": "r²SCAN", "before_relaxation": {"source": "a calculated one from the Alexandria database", "space_group": "I4/mmm", "cell": {"a": 6.681, "c": 5.256}, "sites": [["La", "2a", 0, 0, 0], ["Rh", "8h", 0.2996, 0.2996, 0], ["Ir", "4d", 0, 0.5, 0.25]]}}, "notes_on_the_results": {"notes": ["No lower state came from starting with parallel or opposed spins."]}, "run_times": {"relaxation_and_ground_state": ["The learned potential PET-MAD, first guess at the structure, which DFT may not use (7 atoms): 14 s on 4 vCPUs (AMD EPYC).", "Our DFT code, r²SCAN single point, 17 runs: from 4 s (7 atoms, 7×7×7 k-mesh, light settings) to 51 s (7 atoms, 7×7×7 k-mesh, spin-polarised, light settings) on 4 vCPUs, summing to 6.4 min.", "Our DFT code, r²SCAN single point (14 atoms, 160 k-points, spin-polarised, light settings): 8 s on 16 vCPUs (AMD EPYC).", "Our DFT code, r²SCAN relaxation (7 atoms, 7×7×7 k-mesh, 5 steps): 18 s on 4 vCPUs (Intel Xeon).", "Our DFT code, r²SCAN relaxation (7 atoms, 768 k-points, 4 steps): 17 s on 16 vCPUs (Intel Xeon).", "Our DFT code, r²SCAN single point with band energies (7 atoms, 360 k-points, bands at 216 k-points): 45 s on 4 vCPUs (Intel Xeon).", "Our DFT code, r²SCAN single point with density of states (7 atoms, 6×6×6 k-mesh, 12×12×12 k-mesh for the density of states): 19 s on 4 vCPUs (Intel Xeon).", "Our DFT code, r²SCAN+SOC single point with density of states (7 atoms, 6×6×6 k-mesh, 12×12×12 k-mesh for the density of states): 11 s on 16 vCPUs (AMD EPYC).", "Together these used 41 vCPU-minutes."]}}